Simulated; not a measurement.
{"property": "capture of carriers at a defect's level", "host": "zinc-blende GaAs", "formula": "GaAs", "space_group": "F-43m", "defect": "a vacancy of As next to a vacancy of Ga", "symbol": "v_As–v_Ga", "level": "(-1/-2)", "series": ["Capture at the levels of v_As–v_Ga in zinc-blende GaAs", "Capture at the (-1/-2) level of v_As in zinc-blende GaAs, alone and with a neighbouring defect", "Capture at the (-1/-2) level of v_Ga in zinc-blende GaAs, alone and with a neighbouring defect"], "method": "Every value is calculated by DFT, and not measured, in our plane-wave PAW DFT code. Each is under its method's name: the screened hybrid HSE06; DD-r²SCAN, which is r²SCAN with a share of 1/ε∞ = 0.086 of unscreened exact exchange; the middle-range hybrid HISS; or plain r²SCAN, whose gap is too narrow. The cell has 216 sites, on r²SCAN's lattice, with one mean-value k-point and smooth cutoffs centred on 300 eV (HSE06 and HISS) and 360 eV (DD-r²SCAN and r²SCAN). The defect's runs and the band edges take large frozen cores for As. Each charge's start came from a search of many sites, shapes and spins in r²SCAN and HSE06, on an earlier build. HSE06 relaxed those starts. To find two states that a downhill path joins, one charge's structure is then given the other charge and relaxed. Each method relaxed both states at those spins, and followed each along the line through the minima, with closed shells kept unpolarised. Lower electronic states were searched for at both minima's structures, and not at the other points. The points take a looser SCF tolerance than the default, which moved a test's energy by under 0.2 meV. Where the carrier leaves its orbital on the defect, the difference of the two curves is extended as a straight line. Levels have Kumagai and Oba's correction (Phys. Rev. B 89, 195205), and count from that method's own band edges. The ions beyond the cell are added, as a second vibration that a point charge displaces, to the relaxation energies, Huang–Rhys factors, light, barriers and cross-sections. Cross-sections follow Alkauskas, Yan and Van de Walle (Phys. Rev. B 90, 075202), on each method's anharmonic curves. All take HSE06's electron–phonon coupling with the bands within 26 meV of the edge, uncorrected for the cell's charge, and a point charge's Sommerfeld factor at HSE06's harmonic mean mass. That analysis is by our own code. There is no spin–orbit coupling, dispersion term, vibrational entropy or narrowing of the gap by vibrations.", "lab_check": {"result": "This kind missed most of the marks that were set before it was compared with measurements. Only its levels passed. The figures are HSE06's, mostly for Si, Ge and GaN, and no gate oxide or silicon nitride was checked.", "levels": "Passed in HSE06 and DD-r²SCAN, and missed in the other two. 55 of 57 were found, and missed by 0.13 eV on average (10% of the gap), and by up to 0.67. DD-r²SCAN's missed by 0.13, HISS's by 0.18 and r²SCAN's by 0.28. Differences within a host missed by 0.14 eV, which is 90% of their mean size, though those over 0.2 eV had the right sign in 93% of pairs. The only three in oxides (Ga₂O₃ and ZnO) were all about 0.4 eV too shallow (34 to 71% of their depth). HSE06's gaps of GaN and AlN are 8% too narrow, and the other hybrids' 5 to 16% too wide. Oxides' gaps may be further off.", "light": "Missed. All 16 energies were too low, by 0.45 eV on average (17%; DD-r²SCAN's missed by 12% and HISS's by 11%) and by up to 1.3 in ZnO, though changes over 0.2 eV within a host all had the right sign. Ten widths in GaN were within 11% on average, but their order was unreliable."}, "known_error": "A random sample, of 69 levels of 25 defects, was repeated in HSE06 in a cell about twice as large, at one k-point. In gaps over 2 eV the levels moved by 0.3% of the gap on average, the relaxation energies by 1.5% of their mean and the barriers by 5% of theirs. In narrower gaps those were 1.3%, 7% and 27%, the last mostly in a few cases. Cross-sections typically moved under twofold, but at worst by over 10⁵ (in Ge). By the later, fuller set of those repeats, about one in nine distances between the minima, and one in seven Huang–Rhys factors, moved by 10% or more. Searching 26 crossings in all coordinates changed their barriers by about 20% of their mean, and lowered 5 by over 0.1 eV. In a small cell, VASP's HSE06 repeated 172 sums of the two relaxation energies to 0.3% of their mean in the wider gaps, and to 0.5% in the narrower. In one more it ended in another electronic state, and was 55% higher. A barrier that rests on an extended curve is rough. Searching 61 defects again, with three times the random moves, found a lower state at 7 of their 183 stable charges (4%).", "definitions": "Q is the mass-weighted distance along the straight line from the higher charge's minimum (x = 0) to the lower's (x = 1). A charge's relaxation energy is its energy at the other's structure above its own minimum. Its phonon energy is from the cell's curvature along Q about that minimum, and its Huang–Rhys factor counts the phonons in its relaxation. A barrier on the curves is the least classical energy at which the two states meet, with the carrier at its band's edge. Tunnelling or a crossing off the line can make a real activation energy far lower, and a repulsive centre's field adds to it. Marcus's is (released − λ)²/4λ, for the mean relaxation energy λ, where the two are within twofold. A capture is inverted if it releases more than the final charge's relaxation energy. Light's energies are vertical ones, between the level and that band's edge. They're given where they lie in the gap and both charges keep the carrier on the defect, and don't show that it glows. A width is at half height, for a Gaussian. It takes one vibration along the line for all those in the cell, and so is narrower than they would give wherever soft and stiff ones both take part. A cross-section is for direct capture by many phonons alone, into one final structure, and is the coefficient over √(3kT/m), with the density-of-states mass. It leaves out capture through excited or hydrogen-like states, other vibrations, Auger capture and light, so a real one can be far larger. The carrier is taken to be in its band, though many oxides trap holes by themselves. A host's atom between the sites, with an empty site beside it, has sometimes just swung aside by about 1 Å, with its bonds whole. A small v is a vacancy.", "band_gap_eV": {"DD-r²SCAN": 1.35, "HISS": 1.72, "r²SCAN": 0.96}, "level_above_valence_band_eV": {"HISS": 0.72, "r²SCAN": 0.38}, "longest_move_of_an_atom_Å": {"DD-r²SCAN": 0.22, "HISS": 0.32, "r²SCAN": 0.1}, "part_of_each_relaxation_energy_from_ions_beyond_the_cell_eV": 0.01, "states": [{"charge": -1, "net_spin_μB": 1, "relaxation_energy_eV": {"DD-r²SCAN": 0.14, "HISS": 0.24, "r²SCAN": 0.1}, "phonon_energy_meV": {"DD-r²SCAN": 11, "HISS": 12, "r²SCAN": 11}, "Huang_Rhys_factor": {"DD-r²SCAN": 12.0, "HISS": 19.0, "r²SCAN": 7.6}}, {"charge": -2, "net_spin_μB": 0, "relaxation_energy_eV": {"DD-r²SCAN": 0.24, "HISS": 0.37, "r²SCAN": 0.13}, "phonon_energy_meV": {"DD-r²SCAN": 13, "HISS": 14, "r²SCAN": 13}, "Huang_Rhys_factor": {"DD-r²SCAN": 17.0, "HISS": 26.0, "r²SCAN": 9.7}}], "electron_capture": {"reaction": "v_As–v_Ga(-1) + e⁻ → v_As–v_Ga(-2)", "centre": "repulsive", "energy_released_eV": {"DD-r²SCAN": 0.8, "HISS": 1.0, "r²SCAN": 0.58}, "emitted_light_eV": {"DD-r²SCAN": 0.56, "HISS": 0.63, "r²SCAN": 0.45}, "its_width_at_0_K_eV": {"DD-r²SCAN": 0.15, "HISS": 0.18, "r²SCAN": 0.11}, "absorbed_light_that_frees_the_carrier_eV": {"DD-r²SCAN": 0.95, "HISS": 1.24, "r²SCAN": 0.68}}, "hole_capture": {"reaction": "v_As–v_Ga(-2) + h⁺ → v_As–v_Ga(-1)", "centre": "attractive", "energy_released_eV": {"HISS": 0.72, "r²SCAN": 0.38}, "emitted_light_eV": {"DD-r²SCAN": 0.4, "HISS": 0.48, "r²SCAN": 0.28}, "its_width_at_0_K_eV": {"DD-r²SCAN": 0.08}, "absorbed_light_that_frees_the_carrier_eV": {"DD-r²SCAN": 0.79, "HISS": 1.08, "r²SCAN": 0.51}}, "agreement_between_methods": {"the_level_lies": {"in the gap's lower half": "HSE06, DD-r²SCAN, HISS and r²SCAN"}, "the_electron's_capture_is": {"inverted": "HSE06, DD-r²SCAN, HISS and r²SCAN"}, "the_hole's_capture_is": {"inverted": "HSE06, DD-r²SCAN, HISS and r²SCAN"}, "range_of_λ_among_the_hybrids_as_percent_of_its_mean": 65}, "host_crystal": {"primitive_cell_Å": ["2.8340 -2.8341 0.0000", "-2.8340 0.0000 -2.8340", "2.8340 2.8341 0.0000"], "supercell_matrix": [[3, 6, 3], [3, 0, 3], [3, 0, -3]], "nearest_image_Å": 17, "means_over_directions_in_r²SCAN": {"optical_permittivity": 11.67, "static_permittivity": 13.6, "mean_longitudinal_optical_phonon_meV": 36}}, "run_times": ["HSE06 relaxation and search for lower electronic states in our DFT code, 3 runs (214 atoms): 25 to 41 s each on one H100.", "HSE06 in our DFT code: both charges' relaxations, the points of both curves, and the searches for lower electronic states (214 atoms): 234 s on one H100.", "HSE06 relaxation of the perfect supercell, and band edges in the primitive cell, in our DFT code (216 atoms): 13 s on one H200.", "HSE06 electron–phonon couplings with the band edges in our DFT code (214 atoms): 193 s on one H100.", "DD-r²SCAN in our DFT code: both charges' relaxations, the points of both curves, and the searches for lower electronic states (214 atoms): 337 s on one H100.", "DD-r²SCAN relaxation of the perfect supercell, and band edges in the primitive cell, in our DFT code (216 atoms): 17 s on one H100.", "HISS in our DFT code: both charges' relaxations, the points of both curves, and the searches for lower electronic states (214 atoms): 273 s on one H100.", "HISS relaxation of the perfect supercell, and band edges in the primitive cell, in our DFT code (216 atoms): 24 s on one H100.", "r²SCAN in our DFT code: both charges' relaxations, the points of both curves, and the searches for lower electronic states (214 atoms): 1,792 s on 32 vCPUs (AMD EPYC 9755).", "r²SCAN relaxation of the perfect supercell, and band edges in the primitive cell, in our DFT code (216 atoms): 34 s on 32 vCPUs (AMD EPYC)."]}